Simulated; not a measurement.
{"formula": "CdTe", "space_group": "F-43m", "property": "the optical frequencies, with the atoms that move in each", "method": {"name": "lattice dynamics at Γ, starting from the crystal as relaxed in RPBE", "program": "our DFT code", "run_in": "RPBE", "as_run": ["Our DFT code calculated the vibrations at Γ by perturbation theory in RPBE, for the relaxed crystal."], "in_general": "The harmonic frequencies at the zone centre of the primitive cell are calculated in the ground state's own method and magnetic order, for a metal or an insulator. They leave out the longitudinal shift, anharmonicity and the rest of the zone, so they can't show that a crystal is stable. Against 15 or more crystals' measurements, r²SCAN's and HSE06's highest frequency was typically 2 or 3% off, more if soft. Our DFT code gives the force constants, or VASP the forces on displaced atoms, from which our own scripts take them. The scripts impose the crystal's symmetry and the acoustic sum rule, and find the modes."}, "notes": ["Our DFT code calculated the vibrations at Γ by perturbation theory in RPBE, for the relaxed crystal."], "values": {"lowest_optical_vibration_at_Γ_in_cm⁻¹": 121, "highest_vibration_at_Γ_without_the_longitudinal_shift_in_cm⁻¹": 121}, "structure": {"cell": {"a": 6.719}, "sites": [["Cd", "4a", 0, 0, 0], ["Te", "4c", 0.25, 0.25, 0.25]], "relaxed_in": "RPBE", "starting_structure": "a measured one from the Crystallography Open Database"}, "notes_on_the_results": {"notes": ["Optical vibrations at Γ in cm⁻¹: 121 (×3). Its kinetic energy is 53% Cd and 47% Te. In a polar crystal these are the transverse frequencies.", "Each element's frequency in cm⁻¹, if one of its atoms moved in every primitive cell, all in step, with the other atoms held, as a root mean square over sites and directions: Cd 88 and Te 83. The root mean square of all the frequencies at Γ, with the three acoustic ones as zero, is 86 cm⁻¹."]}, "run_times": {"this_calculation": ["Our DFT code, RPBE DFPT Γ-point phonons with their ground state (2 atoms, 8×8×8 k-mesh): 8 s on 4 vCPUs (Intel Xeon)."]}}